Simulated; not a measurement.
{"formula": "Ca2Cr2O7", "space_group": "C2/m", "property": "altermagnetism and spin splitting", "method": {"name": "r²SCAN+U (U = 1 eV on Cr)", "program": "dft", "known_error": "Its classing of a given order agreed with a second analysis for all 137 antiferromagnets in our tests, so it is as sure as the calculated order and structure."}, "notes": ["The remaining notes are on the crystal's structure and ground state.", "r²SCAN+U can choose the wrong magnetic order, or give one to a crystal that really has none."], "caution": "The crystal's structure or ground state is in some doubt; see the notes after the results.", "values": {"is_altermagnet": false, "largest_spin_moment_within_a_sphere_μB": 0.8}, "structure": {"cell": {"a": 7.112, "b": 9.314, "c": 4.917, "beta": 101.72}, "sites": [["Ca", "4g", 0, 0.3068, 0], ["Cr", "4i", 0.2229, 0, 0.4102], ["O", "2c", 0, 0, 0.5], ["O", "4i", 0.3817, 0, 0.7135], ["O", "8j", 0.2365, 0.1493, 0.2227]], "relaxed_in": "r²SCAN+U (U = 1 eV on Cr)", "starting_structure": "a calculated one from the Alexandria database"}, "ground_state": {"method": "r²SCAN+U", "program": "dft", "energy_above_hull_meV_per_atom": 91, "magnetic_order": "antiferromagnetic"}, "notes_on_the_results": {"notes": ["In the calculated order, spins are parallel out to 3.86 Å, and opposed in all of the Cr–Cr pairs at 4.60 Å and in all at 4.74 Å. The real crystal's pattern can be another.", "It isn't an altermagnet, since a translation takes one spin's atoms to the other's, which makes the two spins' bands the same at every k-point. None of the orders that were searched is one.", "The remaining notes are on the crystal's structure and ground state.", "Another structure of this formula, one built by analogy with a form of Ca₂V₂O₇, in space group P-1, lies 36 meV per atom below the crystal.", "In its magnetic order, a distortion shifts atoms by up to 0.01 Å, which is averaged out in the structure that is given.", "In our tests on oxides of tetravalent or pentavalent Cr, so narrow a gap in r²SCAN with a U was typically a quarter of HSE06's. So it may be several times too narrow, though the only one that we could set against measurement was too wide."]}}